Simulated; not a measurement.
{"formula": "Hf4FeCo3", "space_group": "I4/mmm", "property": "magnetic moments under pressure", "method": {"name": "r²SCAN, from cells of slightly less and more volume with the shape and atoms relaxed, at 0 K", "program": "dft", "known_error": "In our tests of r²SCAN on three strongly magnetic metals, the net moment's fall with pressure was within 12% of the measured one in two of them, but three times too small in YFe₂, and in 29 crystals whose d ln m/d ln V was 1 or more, another meta-GGA found no magnetic order in half, and typically differed by a factor of two in the rest."}, "notes": ["The values leave out spin–orbit coupling.", "The remaining notes are on the crystal's structure and ground state.", "r²SCAN puts the magnetic metals Cr, Fe and Co too low in energy beside many of their compounds, so one that has been made can seem unstable, most of all where that element is among its competing phases.", "r²SCAN can give a metal moments that are too large, or that the real one lacks, and can choose the wrong order."], "values": {"log_moment_slope_with_log_volume": 1.82, "hydrostatic_bulk_modulus_GPa": 155}, "structure": {"cell": {"a": 4.473, "c": 12.644}, "sites": [["Hf", "8g", 0, 0.5, 0.1241], ["Fe", "2a", 0, 0, 0], ["Co", "2b", 0, 0, 0.5], ["Co", "4e", 0, 0, 0.2506]], "relaxed_in": "r²SCAN", "starting_structure": "a calculated one from the Alexandria database"}, "ground_state": {"method": "r²SCAN", "program": "dft", "energy_above_hull_meV_per_atom": 7, "magnetic_order": "ferromagnetic"}, "notes_on_the_results": {"notes": ["With 2% less and more volume (steps of 0.02 in ln V), and the shape and atoms relaxed, in the same magnetic order, the pressure changes by +3.21 and −2.97 GPa, which is a bulk modulus of 155 GPa. Each 1% of volume changes a by 0.33% and c by 0.33%.", "The integral of the spin density's size, which is 0.98 μB per atom, changes by −3.69% when squeezed and by +3.58% when stretched, so d ln m/d ln V is 1.82. The net moment changes by +0.001 and +0.001 μB per formula unit."]}, "run_times": {"this_property": ["r²SCAN relaxation in a fixed cell, 5 runs (8 atoms, 800 k-points, spin-polarised): from 27 s (3 steps) to 60 s (1 step) on 16 vCPUs, summing to 3.9 min."]}}